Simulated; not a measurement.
{"material": "amorphous Si₅₉Al₃₀Zr₁₁ oxide", "nominal_atomic_percent": {"Al": 10.53, "O": 64.91, "Si": 20.7, "Zr": 3.86}, "how_its_cells_were_made": "The learned potential PET-MAD-S 1.6 cooled 6 melts of about 99 atoms (starting temperature 3700 to 4400 K) at 80 to 98 K/ps, with its pressure corrected to DFT's, to 45% of their starting temperature, and then to 300 K in a few ps. VASP, in r²SCAN+rVV10 without spin, then relaxed each glass's atoms and volume at 0 K. Springs kept the hot anions from pairing. So fast a quench leaves more disorder than a real glass has, and the composition may really crystallise or unmix.", "cell": "Number 2 of 6. One cell's values scatter about the glass's.", "atoms_in_the_cell": {"Al": 10, "O": 63, "Si": 20, "Zr": 4}, "structure": {"method": "A learned potential's quench, last relaxed in r²SCAN+rVV10 by our DFT code.", "cubic_cell_side_angstrom": 11.008, "positions_angstrom": {"Al": [[1.66, 0.95, 6.4], [10.54, 7.13, 7.44], [10.21, 3.68, 6.81], [6.61, 9.85, 2.36], [1.59, 2.46, 8.66], [4.87, 0.87, 1.65], [10.58, 4.53, 9.71], [6.33, 8.13, 4.87], [1.22, 3.15, 0.63], [3.5, 4.36, 10.76]], "O": [[9.18, 2.28, 7.18], [8.77, 4.39, 9.94], [5.19, 6.81, 4.63], [4.74, 10.09, 1.75], [1.63, 6.6, 1.77], [1.3, 1.73, 1.64], [1.26, 7.84, 10.43], [6.77, 5.24, 5.82], [8.29, 9.88, 3.06], [4.79, 1.09, 10.99], [4.27, 2.05, 2.74], [0.34, 0.96, 7.61], [9.07, 9.2, 10.85], [8.82, 4.61, 3.52], [8.25, 9.09, 8.45], [2.63, 7.09, 8.23], [3.49, 7.98, 3.12], [2.61, 4.12, 1.44], [2.48, 1.04, 9.09], [10.78, 3.83, 5.2], [9.16, 10.66, 6.63], [5.6, 9.39, 3.85], [2.79, 9.49, 9.12], [6.97, 10.63, 10.26], [0.23, 3.66, 8.32], [4.23, 3.12, 5.14], [2.24, 2.6, 6.91], [2.8, 7.29, 5.61], [5.31, 4.58, 3.08], [9.45, 7.64, 1.89], [1.04, 1.2, 4.83], [8.88, 1.37, 3.39], [9.19, 0.47, 9.18], [5.08, 4.02, 10.11], [9.23, 0.61, 1.01], [6.61, 2.71, 3.92], [0.73, 6.05, 6.77], [9.47, 8.05, 6.27], [3.25, 4.99, 6.78], [8.04, 6.73, 10.87], [4.89, 10.98, 8.6], [2.22, 3.3, 10.12], [10.71, 10.3, 2.99], [6.9, 3.89, 7.99], [7.43, 6.3, 8.34], [3.01, 10.49, 3.59], [10.54, 6.43, 4.19], [2.87, 5.48, 3.77], [0.61, 5.22, 10.92], [3.14, 6.03, 10.69], [6.95, 8.53, 1.32], [10.0, 6.3, 9.01], [6.58, 0.69, 2.25], [7.67, 7.3, 4.02], [0.51, 4.44, 2.81], [2.9, 10.84, 6.8], [10.61, 2.9, 10.82], [9.12, 5.04, 6.9], [7.75, 2.83, 1.41], [4.59, 2.9, 7.77], [6.59, 1.95, 9.42], [7.05, 9.02, 6.13], [0.43, 8.52, 8.05]], "Si": [[4.1, 9.45, 3.11], [10.39, 4.79, 3.99], [8.4, 10.08, 9.7], [9.73, 0.85, 7.58], [3.6, 6.84, 4.29], [1.67, 6.47, 0.14], [1.76, 8.28, 8.93], [9.33, 0.03, 2.54], [5.73, 0.58, 9.81], [7.51, 1.98, 2.77], [4.98, 3.12, 3.7], [2.31, 6.33, 6.85], [5.73, 3.27, 8.86], [3.61, 3.44, 6.6], [8.47, 5.98, 9.55], [8.46, 9.2, 6.85], [3.25, 10.85, 8.38], [7.56, 5.11, 7.21], [8.36, 8.04, 0.75], [1.92, 5.19, 2.49]], "Zr": [[9.56, 8.05, 3.77], [7.0, 5.31, 3.91], [1.38, 0.51, 3.12], [8.77, 2.2, 10.83]]}}, "density": {"method": "The volume that VASP's r²SCAN+rVV10 gave after the learned potential's quench.", "known_error": "It was 4% from the measured density (root mean square) in 45 oxide glasses and dense films.", "g_per_cm3": 2.74}, "thermal_conductivity": {"method": "Calculated by the harmonic theory of Allen and Feldman, in r²SCAN+rVV10 without spin, by our plane-wave PAW DFT code. That relaxed the cell's atoms again at its volume, to 0.003 eV/Å, and found its force constants by perturbation theory, at 500 eV and Γ. They were interpolated to 4×4×4 wavevectors, with the long-ranged forces of the Born charges. A mode's diffusivity sums its couplings to the others by the heat flux, and we gave that sum's delta function a Gaussian's standard deviation of 1.5 meV, which is four spacings of the lower half of the modes. The modes have Bose–Einstein statistics, and the structure is frozen at every temperature. Anharmonicity, the long free paths of sound waves, any electrons' heat and a film's interfaces are left out.", "known_error": "It usually reads low, and it failed its check on films. For about 55 bulk oxide glasses at room temperature, it gave a median 0.8 of the measured value, and 0.65 to 1.1 for eight in ten. About a quarter of those were measured as diffusivities, which we multiplied by our own heat capacities. For 19 oxide and nitride films the median was 0.8 too, but that range was 0.5 to 1.6, and it predicted the changes between one laboratory's films no better than assuming none. In–Zn and In–Ga–Zn oxides read 0.45 to 0.75, and no oxide of Hf or Zr could be checked. Other temperatures are nearly unchecked, and the cold values can be much lower still, as Si₃N₄'s was at 100 K.", "at_300_k_w_per_m_k": 0.806, "along_x_y_and_z_at_300_k_w_per_m_k": [0.759, 0.828, 0.831], "by_temperature_w_per_m_k": {"100 K": 0.397, "150 K": 0.552, "200 K": 0.662, "250 K": 0.744, "300 K": 0.806, "400 K": 0.891, "500 K": 0.944, "600 K": 0.978}}, "dielectric_response": {"method": "Perturbation theory in r²SCAN+rVV10 by our DFT code, on a shifted 2×2×2 mesh, with the ions' part from the harmonic modes at Γ. One soft mode can dominate that part in a cell.", "known_error": "These weren't themselves checked against measurements. In 356 oxide cells both constants were a median 2% above those of a method in VASP, whose static constant erred by about 25% against measured oxides. That one was 1.6 to 1.8 times too high for five of nine films with much La or Zr, and only 0.4 to 0.6 of the four highest measured constants, those of Nb₂O₅, SrTa₂O₆, LaLuO₃ and a bismuth borate.", "electronic_dielectric_constant": 2.51, "static_dielectric_constant": 6.1, "mean_born_charges_e": {"Al": 2.74, "O": -1.73, "Si": 3.22, "Zr": 4.25}}, "run_times": ["r²SCAN+rVV10 relaxation, perturbation theory with a field and Allen–Feldman sums in our DFT code (97 atoms): 399 s on 16 vCPUs (AMD EPYC)."]}